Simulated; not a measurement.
{"formula": "C9H4FeN2O4", "space_group": "P2_1/c", "property": "surface energy and band edges", "of": {"face": "(0 0 1)", "termination": "H (out of CH2), with N (out of CN) at 0.51 Å, C (out of CH) at 0.64 Å, H (out of CH) at 1.41 Å, C (out of CN) at 1.55 Å, N at 1.67 Å, CH (out of CH2) at 1.94 Å and C at 2.28 Å beneath it as cut"}, "method": {"name": "r²SCAN+rVV10 on a slab, with HSE06 for the band edges that are marked so", "program": "dft", "known_error": "Magnets with a gap are untested, and on ten faces of other crystals ionisation energies were on average 0.8 eV too low in r²SCAN and 0.4 eV off in HSE06, and up to 1.7 and 1.1 too low."}, "notes": ["The slab was started in the crystal's magnetic order, and no other was tried at the face.", "The band edges are the crystal's own, and leave out the face's states in the gap.", "Layers, chains or molecules can stay where the learned potential left them, with forces under the limit, so the outer atoms' moves are unsure.", "The moments are sizes, for each element's outermost atoms, however deep those lie. Each is within a sphere whose radius is about 0.4 of its atom's shortest bond, so a change in that bond at the face changes the value by that alone.", "The cut isn't flat, but goes round some atoms.", "The cut breaks 3.4 Fe–N (2.07 Å) bonds per nm², for the two new faces together.", "The slab's atoms weren't shaken in DFT, so any distortion that orders the orbitals at the face may have been missed. In our tests with a U on six faces whose ions have a choice of orbitals, shaking lowered two surface energies, by 12 and 23%.", "The slab is bare and stoichiometric. A learned potential (PET-OMat) chose its cut and starting positions, from which r²SCAN+rVV10 relaxed it, with its middle held. A reconstruction may have been missed.", "The remaining notes are on the crystal's structure and ground state.", "Without a U, the gap in r²SCAN+rVV10 of a compound with moments on an open d shell can be several times too narrow.", "r²SCAN+rVV10 can choose the wrong magnetic order, or give one to a crystal that really has none."], "structure": {"cell": {"a": 9.969, "b": 5.958, "c": 15.382, "beta": 121.98}, "sites": [["Fe", "4e", 0.0743, 0.2196, 0.3287], ["C", "4e", 0.1359, 0.5979, 0.4716], ["C", "4e", 0.1861, 0.0605, 0.7029], ["C", "4e", 0.2514, 0.6292, 0.8068], ["C", "4e", 0.3486, 0.0054, 0.79], ["C", "4e", 0.354, 0.0898, 0.0413], ["C", "4e", 0.378, 0.6984, 0.3444], ["C", "4e", 0.3839, 0.61, 0.5979], ["C", "4e", 0.4684, 0.1605, 0.8169], ["C", "4e", 0.4732, 0.2472, 0.0711], ["O", "4e", 0.0729, 0.0651, 0.7228], ["O", "4e", 0.1414, 0.6308, 0.713], ["O", "4e", 0.1618, 0.1034, 0.6175], ["O", "4e", 0.261, 0.0138, 0.3706], ["N", "4e", 0.1965, 0.0915, 0.9618], ["N", "4e", 0.2429, 0.7237, 0.5507], ["H", "4e", 0.0145, 0.6501, 0.4228], ["H", "4e", 0.2194, 0.6257, 0.0726], ["H", "4e", 0.4458, 0.1848, 0.2741], ["H", "4e", 0.45, 0.0951, 0.5309]], "relaxed_in": "r²SCAN+rVV10", "starting_structure": "a measured one from the Crystallography Open Database", "slab": {"atoms": 160, "thickness_A": 26.1, "surface_cell": {"a": 5.96, "b": 9.97, "gamma": 90.0}}}, "values": {"surface_energy_J_per_m2": 0.43, "ionisation_energy_eV": 4.93, "electron_affinity_eV": 3.85, "ionisation_energy_hse06_eV": 6.4, "electron_affinity_hse06_eV": 3.23, "gap_at_face_eV": 0.8, "empty_surface_states_below_conduction_bottom_eV": 0.29, "tensile_surface_stress_averaged_over_directions_N_per_m": -0.1, "outer_atoms_move_out_from_slab_middle_A": {"H": 0.22}, "moment_within_spheres_of_topmost_atoms_μB": {"Fe": 3.31}, "their_moment_within_spheres_in_the_crystal_μB": {"Fe": 3.32}}, "ground_state": {"method": "r²SCAN+rVV10", "program": "dft", "energy_above_hull_meV_per_atom": 190, "magnetic_order": "antiferromagnetic"}, "run_times": {"this_property": ["The learned potential PET-OMat, first guess at the structure, which DFT may not use (80 atoms): 28 s on 4 vCPUs (Intel Xeon).", "The learned potential PET-OMat, screening and relaxations of candidate slabs, 5 runs: from 11 s (at most 96 atoms) to 12 min (at most 200 atoms, 6 faces) on 16 vCPUs, summing to 29 min.", "r²SCAN+rVV10 relaxation in a fixed cell, 6 runs (spin-polarised, cell with vacuum): from 2.6 min (80 atoms, 6 k-points, 8 steps) to 22 min (240 atoms, 4 k-points, 8 steps) on 16 vCPUs, summing to 59 min.", "r²SCAN+rVV10 single point, 12 runs (spin-polarised): from 69 s (80 atoms, 6 k-points, cell with vacuum) to 19 min (240 atoms, 10 k-points, cell with vacuum) on 16 vCPUs, summing to 70 min.", "r²SCAN+rVV10 single point with band energies, 4 runs (spin-polarised): from 45 s (80 atoms, 12 k-points, bands at 1 k-point) to 33 min (240 atoms, 10 k-points, bands at 14 k-points, cell with vacuum) on 16 vCPUs (Intel Xeon), summing to 67 min.", "HSE06 single point with band energies (80 atoms, 12 k-points, bands at 1 k-point, spin-polarised): 2.0 min on 32 vCPUs (AMD EPYC).", "HSE06 single point, 2 runs (spin-polarised, cell with vacuum): 4.3 min (80 atoms, 6 k-points) and 13 min (160 atoms, 3 k-points) on 16 vCPUs.", "HSE06 single point (160 atoms, 3 k-points, spin-polarised, cell with vacuum): 18 min on 32 vCPUs (Intel Xeon).", "Together these used 76 vCPU-hours.", "These runs were for 3 cuts of its faces together."]}}